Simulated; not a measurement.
{"material": "amorphous SiO₂/largely crystalline HfO₂ with an oxide layer of 75% Yb and 25% Mg", "family": "dipole layers between amorphous silica and largely crystalline hafnia", "design": {"dopant": "Mg", "codopant": "Yb", "share": 75}, "added_cations_1e14_per_cm2": {"Mg": 1.81, "Yb": 5.44}, "method": "Learned potentials made this structure. NEP89 quenched the two films, and PET-MAD relaxed them, and then, with every mass set to 25 u, melted the middle of the stack at 5000 K, held it at 3200 K for 4.5 ps, cooled it to 1400 K in 9 ps and then to 100 K, and relaxed it. r²SCAN in VASP at 420 eV (PAW, Γ point, dipole correction) then relaxed it for up to 12 steps, towards 0.12 eV/Å. Atoms tagged 0 stayed where the potentials put them, and those tagged 2 moved as one body. A threshold shift is the vacuum step of a blank, which is the same stack with a layer of HfO₂, less this stack's. The learned potential is poor for open 4f shells, so it melted Lu in place of Yb, and only the DFT relaxation tells the two apart. There Yb is trivalent, with its 4f electrons held in the core, so their levels are left out of the gap. Our DFT code has no PAW file of Eu, Gd or Yb with 4f in the core, so VASP calculated these cells. The undoped ones are our DFT code's.", "check_against_measurements": "This method missed its check: for six elements, differences between mean shifts were 0.32 V off, where 0.25 was allowed and predicting no change gives 0.44. That supports a large change's direction, and not its size. The other quantities are unchecked. No measured shift was compared for Yb.", "limits": "There is no silicon channel, gate metal or fixed charge, and the layer was put at the interface by hand. The potentials have no explicit long-range electrostatics. PET-MAD's energies favour large dipoles more than r²SCAN's do, so it probably exaggerates differences between layers. The slab's free faces can set its gap. The melt's height is fixed by an assumed volume for each oxide, which the added thickness mostly repeats.", "note": "This is one small glass. Its step scatters from glass to glass by 0.6 to 1.2 V, depending on the layer, so only the mean of many is a prediction. A state's shares are of its weight inside VASP's PAW spheres, and another division would give other shares.", "zero_of_the_shifts": "The blank only adds HfO₂ to HfO₂, which should shift nothing, yet its vacuum step lies 0.26 ± 0.05 V from that of the stack with no layer, for an unknown cause. So the zero of these shifts is unsure by about that much, and those from the blank were mostly more negative than the measured ones.", "threshold_shift_of_all_cells_V": {"mean": -0.277, "standard_error": 0.067, "cells": 126, "mean_from_the_stack_with_no_layer": -0.003}, "r2SCAN": {"vacuum_step_hafnia_less_silica_eV": -1.648, "slab_gap_eV": 4.047, "highest_filled_state_shares": {"O": 0.9, "Si": 0.0, "Hf": 0.02, "Yb": 0.07, "Mg": 0.01}, "lowest_empty_state_shares": {"O": 0.14, "Si": 0.0, "Hf": 0.86, "Yb": 0.0, "Mg": 0.0}, "threshold_shift_V": 0.732, "largest_force_left_eV_per_angstrom": 0.119, "dopants": {"Mg": {"effective_coordination_number": 3.88, "oxygen_bond_angstrom": 1.983, "share_of_its_oxygens_on_Si": 0.71, "share_of_its_oxygens_on_Hf": 0.29}, "Yb": {"effective_coordination_number": 4.94, "oxygen_bond_angstrom": 2.193, "share_of_its_oxygens_on_Si": 0.52, "share_of_its_oxygens_on_Hf": 0.43}}, "Si_O_Si_bridges": 42, "oxygens_on_one_Si": 12, "O_O_bonds": 0}, "structure_from_the_learned_potentials": {"cell_angstrom": [10.5, 10.5, 29.0], "elements": "O O O O O O O O O O Si O O Si O Si O Si Si Si O O Si O Si Si O O O O O O O O O Si Si Si Si O O O O Si Si Si Si O O O O O O Si O Si Si Si O Si Si O O O Si O O O O O O O O O Hf O O Hf O O O O Hf Hf O Hf Hf O O O O O O O Hf Hf Hf O O O Hf O O O O Hf O O O O O Hf Hf O O O O Hf O O O Hf Hf O O Hf Hf O O O Hf O Hf O O Hf Hf O Hf O Hf O O O O O O O O O Yb O Yb O O O Mg Yb Yb O Mg Yb Yb", "tags": "1111110101100110011011001100011111101000000011001010110101000101010000002122121222221111211211111221122111122212122222112121221122222111112122111111111111111111111", "positions_angstrom": [[2.722, 2.452, 11.024], [2.329, 7.93, 11.81], [8.826, 3.752, 13.078], [0.952, 0.528, 10.356], [0.206, 2.75, 11.468], [0.72, 4.636, 13.437], [4.453, 9.65, 6.814], [10.108, 8.516, 12.6], [8.537, 1.467, 6.365], [9.04, 9.814, 10.646], [3.552, 7.032, 12.215], [7.376, 3.233, 5.052], [0.946, 4.693, 7.054], [3.477, 2.024, 12.366], [5.873, 0.199, 10.726], [6.876, 3.673, 8.975], [5.668, 2.308, 6.577], [6.063, 0.986, 12.163], [1.272, 2.176, 10.396], [7.638, 4.477, 6.093], [7.553, 4.725, 10.016], [6.984, 2.121, 9.41], [7.037, 1.801, 5.837], [3.736, 7.984, 8.872], [9.857, 0.953, 15.355], [10.192, 10.231, 9.608], [4.227, 7.091, 6.466], [0.634, 2.072, 6.645], [2.06, 8.692, 6.947], [6.388, 6.045, 12.561], [3.42, 5.87, 13.355], [4.111, 6.224, 10.828], [7.526, 1.68, 12.236], [3.452, 3.03, 13.651], [8.626, 7.217, 10.606], [10.15, 5.696, 7.077], [8.861, 8.489, 11.623], [1.544, 3.213, 7.383], [5.978, 0.838, 9.224], [6.539, 0.26, 5.46], [0.088, 8.867, 8.779], [5.784, 6.479, 8.442], [7.687, 3.846, 7.591], [4.573, 2.698, 7.703], [6.208, 7.594, 12.17], [4.882, 7.116, 9.658], [0.469, 8.68, 7.197], [9.09, 5.178, 5.952], [5.942, 7.907, 10.569], [5.279, 3.87, 8.617], [5.647, 0.427, 13.603], [10.352, 9.984, 6.422], [2.869, 0.657, 12.94], [7.849, 2.581, 13.555], [9.738, 0.863, 8.552], [10.231, 4.085, 12.322], [5.798, 6.813, 6.835], [8.89, 5.717, 10.072], [4.536, 1.378, 8.659], [9.944, 0.983, 6.951], [3.575, 8.362, 7.284], [7.475, 8.559, 12.518], [6.461, 5.6, 6.006], [9.951, 5.127, 11.117], [6.073, 9.755, 6.676], [5.044, 2.318, 11.891], [9.519, 5.755, 8.571], [6.605, 8.215, 6.524], [3.15, 3.108, 7.042], [6.627, 10.364, 8.092], [1.504, 2.949, 8.971], [10.481, 7.232, 6.68], [4.648, 1.35, 22.131], [4.853, 5.332, 18.233], [1.146, 8.072, 23.52], [1.144, 9.326, 21.937], [10.406, 6.922, 16.197], [6.395, 5.487, 22.42], [2.9, 9.742, 16.553], [1.148, 6.6, 22.133], [6.394, 4.112, 23.89], [8.142, 9.328, 21.938], [9.896, 5.489, 22.42], [4.648, 2.82, 23.522], [6.373, 0.896, 16.592], [0.998, 3.971, 19.773], [10.116, 1.27, 18.594], [9.925, 5.338, 20.286], [8.145, 6.603, 22.13], [9.47, 9.913, 15.793], [2.921, 4.885, 20.065], [1.149, 4.074, 21.94], [8.19, 8.153, 17.888], [4.392, 7.792, 18.08], [2.893, 6.39, 18.388], [1.198, 9.044, 19.836], [2.98, 0.901, 17.889], [2.898, 1.672, 23.948], [2.895, 4.113, 23.899], [1.021, 10.332, 18.178], [8.145, 4.348, 19.82], [9.891, 1.674, 23.948], [2.898, 6.924, 23.948], [6.4, 5.292, 20.364], [6.421, 0.04, 20.291], [6.353, 6.917, 18.017], [9.629, 2.926, 19.594], [6.395, 9.364, 23.896], [8.146, 1.355, 22.122], [4.646, 6.602, 22.129], [1.283, 7.794, 18.17], [9.893, 0.238, 22.421], [4.857, 4.026, 19.726], [6.394, 6.921, 23.947], [9.896, 6.923, 23.946], [4.652, 9.327, 21.935], [4.643, 4.075, 21.939], [2.895, 0.238, 22.42], [4.764, 8.016, 12.878], [9.939, 0.012, 20.295], [1.145, 1.35, 22.137], [4.505, 9.003, 19.84], [4.647, 8.072, 23.52], [8.182, 0.257, 18.362], [2.896, 9.365, 23.889], [8.146, 2.822, 23.516], [6.18, 1.189, 18.572], [4.361, 2.289, 18.869], [8.146, 4.08, 21.934], [6.4, 1.671, 23.945], [8.145, 8.072, 23.521], [9.894, 4.115, 23.892], [6.398, 0.235, 22.42], [2.853, 10.365, 20.219], [1.516, 2.266, 18.843], [9.935, 6.669, 18.121], [8.185, 9.213, 19.763], [2.919, 6.402, 16.339], [1.146, 2.823, 23.524], [6.152, 7.892, 16.237], [2.897, 5.485, 22.425], [9.891, 9.365, 23.893], [6.4, 8.036, 19.706], [6.753, 2.991, 19.287], [4.68, 10.334, 18.359], [8.092, 5.582, 18.2], [1.959, 8.246, 14.555], [6.457, 3.179, 14.2], [9.859, 8.001, 19.79], [10.099, 1.827, 16.689], [0.902, 8.95, 16.307], [2.868, 7.749, 20.086], [3.999, 8.164, 15.757], [0.727, 0.698, 14.55], [1.015, 5.237, 18.239], [3.505, 1.804, 16.219], [2.357, 1.712, 14.683], [1.451, 9.468, 12.857], [7.492, 9.594, 16.366], [8.592, 1.58, 14.591], [5.298, 1.682, 15.137], [1.494, 6.131, 14.704], [5.132, 4.44, 12.984]]}, "structure_after_r2SCAN": {"cell_angstrom": [10.5, 10.5, 29.0], "elements": "O O O O O O O O O O Si O O Si O Si O Si Si Si O O Si O Si Si O O O O O O O O O Si Si Si Si O O O O Si Si Si Si O O O O O O Si O Si Si Si O Si Si O O O Si O O O O O O O O O Hf O O Hf O O O O Hf Hf O Hf Hf O O O O O O O Hf Hf Hf O O O Hf O O O O Hf O O O O O Hf Hf O O O O Hf O O O Hf Hf O O Hf Hf O O O Hf O Hf O O Hf Hf O Hf O Hf O O O O O O O O O Yb O Yb O O O Mg Yb Yb O Mg Yb Yb", "tags": "1111110101100110011011001100011111101000000011001010110101000101010000002122121222221111211211111221122111122212122222112121221122222111112122111111111111111111111", "positions_angstrom": [[2.706, 2.438, 11.008], [2.442, 7.826, 11.593], [8.821, 3.766, 12.958], [0.968, 0.476, 10.346], [0.136, 2.691, 11.358], [0.79, 4.464, 13.325], [4.453, 9.65, 6.814], [10.186, 8.482, 12.49], [8.537, 1.467, 6.365], [9.005, 9.802, 10.622], [3.611, 6.913, 12.106], [7.376, 3.233, 5.052], [0.946, 4.693, 7.054], [3.553, 1.956, 12.264], [5.894, 0.122, 10.678], [6.876, 3.673, 8.975], [5.668, 2.308, 6.577], [6.139, 0.921, 12.081], [1.27, 2.137, 10.362], [7.638, 4.477, 6.093], [7.565, 4.712, 10.022], [6.98, 2.119, 9.407], [7.037, 1.801, 5.837], [3.736, 7.984, 8.872], [10.053, 0.81, 15.085], [10.174, 10.22, 9.602], [4.227, 7.091, 6.466], [0.634, 2.072, 6.645], [2.06, 8.692, 6.947], [6.435, 5.982, 12.548], [3.475, 5.723, 13.202], [4.206, 6.111, 10.752], [7.593, 1.629, 12.105], [3.536, 2.918, 13.579], [8.595, 7.198, 10.593], [10.15, 5.696, 7.077], [8.881, 8.467, 11.59], [1.544, 3.213, 7.383], [5.978, 0.838, 9.224], [6.539, 0.26, 5.46], [0.088, 8.867, 8.779], [5.784, 6.479, 8.442], [7.687, 3.846, 7.591], [4.573, 2.698, 7.703], [6.257, 7.533, 12.169], [4.895, 7.112, 9.639], [0.469, 8.68, 7.197], [9.09, 5.178, 5.952], [5.929, 7.899, 10.596], [5.279, 3.87, 8.617], [5.775, 0.315, 13.507], [10.352, 9.984, 6.422], [3.061, 0.522, 12.77], [7.95, 2.512, 13.424], [9.738, 0.863, 8.552], [10.245, 4.034, 12.22], [5.798, 6.813, 6.835], [8.898, 5.707, 10.062], [4.536, 1.378, 8.659], [9.944, 0.983, 6.951], [3.575, 8.362, 7.284], [7.52, 8.503, 12.542], [6.461, 5.6, 6.006], [10.008, 5.143, 11.072], [6.073, 9.755, 6.676], [5.116, 2.259, 11.792], [9.519, 5.755, 8.571], [6.605, 8.215, 6.524], [3.15, 3.108, 7.042], [6.627, 10.364, 8.092], [1.504, 2.949, 8.971], [10.481, 7.232, 6.68], [4.926, 1.07, 21.739], [5.116, 5.077, 17.847], [1.424, 7.791, 23.128], [1.421, 9.045, 21.545], [10.592, 6.782, 15.9], [6.673, 5.207, 22.028], [3.127, 9.583, 16.226], [1.426, 6.32, 21.74], [6.672, 3.832, 23.498], [8.42, 9.047, 21.545], [10.173, 5.208, 22.028], [4.926, 2.54, 23.13], [6.647, 0.685, 16.316], [1.265, 3.737, 19.39], [10.363, 1.031, 18.285], [10.188, 5.101, 19.904], [8.423, 6.322, 21.738], [9.667, 9.774, 15.52], [3.19, 4.644, 19.687], [1.427, 3.794, 21.548], [8.395, 7.934, 17.518], [4.66, 7.536, 17.738], [3.156, 6.16, 18.03], [1.456, 8.786, 19.472], [3.242, 0.639, 17.668], [3.175, 1.392, 23.556], [3.173, 3.833, 23.506], [1.261, 10.101, 17.86], [8.406, 4.106, 19.432], [10.169, 1.393, 23.555], [3.176, 6.643, 23.556], [6.67, 5.031, 19.992], [6.709, -0.232, 19.94], [6.602, 6.672, 17.627], [9.898, 2.706, 19.234], [6.673, 9.083, 23.504], [8.424, 1.075, 21.73], [4.924, 6.322, 21.737], [1.546, 7.556, 17.83], [10.171, -0.043, 22.029], [5.129, 3.786, 19.346], [6.672, 6.641, 23.555], [10.174, 6.643, 23.554], [4.93, 9.046, 21.543], [4.921, 3.795, 21.547], [3.173, -0.043, 22.028], [4.788, 7.896, 12.903], [10.212, -0.257, 19.943], [1.423, 1.07, 21.745], [4.784, 8.719, 19.462], [4.925, 7.791, 23.128], [8.456, 0.03, 18.046], [3.174, 9.084, 23.497], [8.424, 2.541, 23.124], [6.456, 0.946, 18.271], [4.641, 1.994, 18.65], [8.424, 3.799, 21.542], [6.678, 1.39, 23.553], [8.423, 7.792, 23.129], [10.172, 3.835, 23.5], [6.676, -0.045, 22.028], [3.119, 10.105, 19.826], [1.773, 2.009, 18.552], [10.186, 6.426, 17.799], [8.431, 8.96, 19.38], [3.157, 6.223, 16.019], [1.424, 2.543, 23.132], [6.362, 7.636, 15.862], [3.174, 5.205, 22.033], [10.169, 9.084, 23.5], [6.661, 7.77, 19.337], [7.019, 2.783, 18.853], [4.977, 10.068, 18.019], [8.359, 5.352, 17.839], [2.114, 8.078, 14.284], [6.563, 3.059, 14.117], [10.107, 7.76, 19.406], [10.363, 1.67, 16.413], [1.1, 8.789, 16.021], [3.13, 7.5, 19.73], [4.199, 7.99, 15.366], [0.923, 0.52, 14.281], [1.271, 4.998, 17.859], [3.752, 1.657, 16.071], [2.573, 1.471, 14.579], [1.576, 9.385, 12.625], [7.686, 9.356, 15.981], [8.807, 1.494, 14.347], [5.484, 1.553, 15.025], [1.629, 5.957, 14.51], [5.21, 4.332, 12.919]]}, "run_times": ["melt and quench of 2 cells with the learned potential PET-MAD, 64 runs (163 atoms): 2,110 to 5,695 s each on 4 vCPUs (AMD EPYC, Intel Xeon).", "r²SCAN relaxation in VASP, 128 runs (163 atoms): 940 to 15,876 s each on 16 vCPUs (AMD EPYC, Intel Xeon).", "HSE06 single point in VASP, 4 runs (163 atoms): 1,570 to 2,206 s each on 16 vCPUs (AMD EPYC)."]}